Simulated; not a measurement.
{"step": "TiH(NH2)F* → TiH(NH2)* + F*", "face": "TiN(100)", "about": "Part of a network of reactions for the thermal atomic layer deposition of TiN on itself. The slab was cut from the crystal at rev-vdW-DF2's lattice (a = 4.230 Å), and is 6.4 Å thick, with its lowest 50% of atoms held and N and Ti outermost. In rev-vdW-DF2 it had the lowest surface energy of 6 endings with the film's own formula, of 6 low-index faces that aren't polar, each in its smallest cell. In rev-vdW-DF2's tests of this slab with Cl, CO and an adatom, a finer k-mesh than the energies' moved an energy of adsorption by up to 0.03 eV (1.4%), a wider cell (where the site was the same) by 0.010 eV (0.5%), and more held layers by 0.12 eV (6.2%), where the percentages are of those energies' mean size. Its low work function can bring the program's warning of density in the vacuum, but 7.5 Å more vacuum moved the energies of NH₃, NH₂ and Br by under 0.001 eV (0.1% of their binding). Vibrations are taken on a rigid slab, so by the reduced mass the stretch of a bond to one of its N, other than H's, can be a quarter or more too low.", "method": "Plane-wave PAW DFT in our DFT code. rev-vdW-DF2 made the structures and vibrations, from starts that learned potentials proposed, and r²SCAN+rVV10, optB88-vdW and RPBE are single points on those structures. optB88-vdW is close kin to rev-vdW-DF2, so their agreement shows little, and RPBE has no dispersion, so it binds large fragments too weakly. A star marks what is adsorbed. Each fragment is alone in its cell on a clean face, where a film that grows is crowded and rough. Energies are electronic, with no zero-point energy unless they say so. The slab is Ti48N48, with its lowest 48 atoms held, in a cell of 1.07 nm² by 22.5 Å, with a dipole correction. Its k-mesh is 2×2 shifted for structures and 3×3 for energies, which are extrapolated from a Gaussian smearing of 0.2 eV. Each energy had a search for lower electronic states. rev-vdW-DF2's also tested for a magnet, and the other methods have spin only where it found one. Wavenumbers are with the slab held still, so by the reduced mass the stretch of a bond to one of its atoms is too low, by up to about half where that atom is much the lighter. Reactants and products are each at their lowest found, and apart, from runs that aren't among those timed here. Atoms count as bonded within 1.22 times the sum of their covalent radii plus 0.1 Å, and hollows of different stacking aren't told apart.", "search": "The learned potential PET-MAD began 36 scans and 80 guesses with the bonds half made, and refined the lowest, which it also tried at 24 other places. Another learned potential climbed from 32 copies of the lowest tops. DFT tried 3 of the lowest paths, and a lower one may exist. Moves between sites and conformers are taken to be faster than the step. One calculator jumped between all these structures, which is the likely cause of any warning on its trajectory's energy.", "known_errors": ["Against 15 barriers of small molecules on Ru, Rh, Ir and NiAl, derived from measurements (three are those of functionals that match molecular beams, one of them RPBE), the mean absolute error was 0.41 eV (46% of the mean size) in rev-vdW-DF2, 0.50 (55%) in r²SCAN+rVV10, 0.35 (39%) in optB88-vdW and 0.16 (18%) in RPBE. On average rev-vdW-DF2 put the 7 from the gas 0.56 eV (77%) too low, the 5 splittings on the surface 0.29 eV (31%) too low and the 3 recombinations 0.28 eV (22%) too high. In rev-vdW-DF2, 29 differences between them of over 0.2 eV (0.87 on average) were 58% off, and 86% had the right sign. So rev-vdW-DF2 missed our pass mark (0.2 eV and 25%, with differences under 50% off and 85% right in sign). RPBE met it. Trends between faces are barely tested. No measured case had a halogen, a precursor or a large ligand, or was on Mo or a silicide.", "In all 26 whole reactions that were checked against tabulated enthalpies (of metal halides, carbonyls and RuO₄), all four methods put the way from the gaseous precursor to the film too far uphill, by a mean 1.6 to 1.9 eV a molecule (47% to 57% of the mean size). Their spread doesn't show this error, and how it's shared among the steps is unknown.", "A random 162 steps were searched again on PET-MAD alone, about three times as hard and from another seed. In rev-vdW-DF2 its top was over 0.1 eV lower (about 14% of a typical barrier) in 24, and that much higher in 11. Only 10 of the lower ones were converged saddles that lead to the products, and those were at most 0.5 eV lower.", "As a test of the program alone, VASP made r²SCAN+rVV10 single points on the same structures for 1099 steps of smaller fragments without spin. Its barriers differed from our DFT code's by a mean 0.004 eV (0.6% of their mean size), and by at most 0.03."], "outcome": "The top is a saddle that was converged on DFT's forces, with a negative curvature along its mode. DFT relaxations from its two sides gave the structures before and after it. Those could stop at 0.05 eV/Å, so either may be a shelf and no true minimum.", "top_above_the_reactants_eV": {"rev-vdW-DF2": 1.56, "r²SCAN+rVV10": 1.55, "optB88-vdW": 1.55, "RPBE": 1.53, "range": "0.03 eV, 2% of their mean size (0.01 eV without RPBE)"}, "reaction_energy_eV": {"rev-vdW-DF2": 1.05, "r²SCAN+rVV10": 0.98, "optB88-vdW": 1.0, "RPBE": 0.94, "range": "0.11 eV, 11% of their mean size (0.07 eV without RPBE)", "signs": "agree"}, "rates": {"about": "By transition-state theory, at kT/h over the highest in free energy of the top and the two sides, with no tunnelling, diffusion or count of equivalent paths. Where two fragments meet, a constant is per site, and is to be multiplied by both coverages. The adsorbate's atoms vibrate harmonically on a rigid slab, with imaginary modes and those under 50 cm⁻¹ raised to that, which understates the entropy of what is loosely bound.", "°C": [200, 300, 400], "forward": {"rev-vdW-DF2_zero_point_change_to_the_top_eV": -0.01, "rev-vdW-DF2_prefactor_over_the_top_at_300_°C_per_s": "2.2e+12", "log10_rate_constant_per_s": {"rev-vdW-DF2": [-4.2, -1.3, 0.7], "r²SCAN+rVV10": [-4.1, -1.2, 0.8], "optB88-vdW": [-4.1, -1.2, 0.8], "RPBE": [-3.9, -1.0, 1.0], "range": [0.3, 0.3, 0.3], "range_without_RPBE": [0.1, 0.1, 0.1]}}, "backward": {"rev-vdW-DF2_zero_point_change_to_the_top_eV": 0.01, "rev-vdW-DF2_prefactor_over_the_top_at_300_°C_per_s": "1.3e+12", "log10_rate_constant_per_s": {"rev-vdW-DF2": [6.6, 7.5, 8.2], "r²SCAN+rVV10": [5.9, 7.0, 7.7], "optB88-vdW": [6.1, 7.1, 7.9], "RPBE": [5.7, 6.8, 7.6], "range": [0.9, 0.7, 0.6], "range_without_RPBE": [0.7, 0.5, 0.5]}}}, "in_rev-vdW-DF2": {"apart": {"TiH(NH2)F*": "Ti to 1 N and 4 Ti; F to 1 Ti; H to 1 Ti; N to 1 Ti", "TiH(NH2)*": "Ti to 1 N and 4 Ti; H to 1 Ti; N to 1 Ti", "F*": "F to 1 Ti"}, "along_the_path": {"before": {"eV_against_the_top_on_the_structures_mesh": -1.43, "parting_Ti1–F2_Å": 1.91, "bonded": "Ti to 1 N and 4 Ti; F to 1 Ti; H to 1 Ti; N to 1 Ti"}, "top": {"eV_against_the_top_on_the_structures_mesh": 0.0, "parting_Ti1–F2_Å": 3.87, "bonded": "Ti to 2 N and 2 Ti; F to 1 Ti; H to 1 Ti; N to 1 Ti"}, "after": {"eV_against_the_top_on_the_structures_mesh": -0.3, "parting_Ti1–F2_Å": 4.37, "bonded": "Ti to 1 N and 4 Ti; F to 1 Ti; H to 1 Ti; N to 1 Ti"}}, "at_the_top": {"bonds_to_the_slab_Å": {"Ti1–N(s)": [1.93, 2.57], "Ti1–Ti(s)": [2.56, 2.56], "F2–Ti(s)": [1.87], "H3–Ti(s)": [1.97], "N4–Ti(s)": [2.27]}, "own_bonds_Å": {"Ti1–H3": 1.82, "Ti1–N4": 1.99, "N4–H5": 1.03, "N4–H6": 1.02}, "bader_charge_e": -0.39, "bader_charges_e": {"Ti1": 1.45, "F2": -0.71, "H3": -0.57, "N4": -1.31, "H5": 0.41, "H6": 0.34}, "work_function_eV": {"clean": 3.17, "with_it": 3.54}, "d_band_centre_of_the_bonded_atoms_when_clean_eV": 0.79, "moment_of_the_cell_μB": 0.61, "largest_move_of_a_slab_atom_Å": 0.27, "wavenumbers_cm-1": "110i 141 146 159 204 261 297 460 541 544 560 604 693 950 1431 1474 3286 3423", "structure_Å": "Ti1 0.00 0.00 1.77; F2 3.81 -0.62 1.99; H3 -0.55 -1.73 1.87; N4 1.54 1.17 2.21; H5 2.45 0.75 2.44; H6 1.48 2.10 2.64; Ti(s) 1.42 1.10 -0.06; Ti(s) -0.45 -1.70 -0.10; N(s) -0.76 0.53 0.08; N(s) 1.62 -1.06 0.08; Ti(s) 3.80 -0.70 0.12"}}, "run_times": ["a search for a fragment's poses with the learned potential PET-MAD (102 atoms): 425 s on 16 vCPUs (AMD EPYC).", "a search for a step's saddles with the learned potential PET-MAD (102 atoms): 3,103 s on 16 vCPUs (Intel Xeon).", "rev-vdW-DF2 search for a saddle and its ends in our DFT code, with the learned potential PET-MAD choosing the steps, 2 runs (102 atoms): 1,036 to 1,281 s each on 16 vCPUs (AMD EPYC, Intel Xeon).", "rev-vdW-DF2 relaxation of a slab in our DFT code (96 atoms): 72 s on 16 vCPUs (Intel Xeon).", "rev-vdW-DF2 single point on a slab in our DFT code, with a search for lower electronic states, 2 runs (96 atoms): 50 to 317 s each on 16 vCPUs (AMD EPYC, Intel Xeon).", "r²SCAN+rVV10 single point on a slab in our DFT code, with a search for lower electronic states (96 atoms): 131 s on 16 vCPUs (AMD EPYC).", "optB88-vdW single point on a slab in our DFT code, with a search for lower electronic states (96 atoms): 105 s on 16 vCPUs (Intel Xeon).", "RPBE single point on a slab in our DFT code, with a search for lower electronic states (96 atoms): 47 s on 16 vCPUs (Intel Xeon).", "searches for saddles and their ends with a learned potential, and not DFT (102 atoms): 31 s on one shared H100.", "rev-vdW-DF2 single point on a slab in our DFT code, with a search for lower electronic states (102 atoms): 657 s on 32 vCPUs (Intel Xeon).", "r²SCAN+rVV10 single point on a slab in our DFT code, with a search for lower electronic states (102 atoms): 751 s on 32 vCPUs (Intel Xeon).", "optB88-vdW single point on a slab in our DFT code, with a search for lower electronic states (102 atoms): 286 s on 32 vCPUs (AMD EPYC).", "RPBE single point on a slab in our DFT code, with a search for lower electronic states (102 atoms): 304 s on 32 vCPUs (Intel Xeon).", "rev-vdW-DF2 force constants of an adsorbate by finite differences in our DFT code (102 atoms): 1,136 s on 16 vCPUs (Intel Xeon)."]}